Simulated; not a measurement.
{"formula": "K2AgGeBr5", "space_group": "Cmc2_1", "property": "effective masses", "method": {"name": "r²SCAN+rVV10 without spin–orbit coupling or phonons, as the bare bands' conductivity masses, averaged over each edge's carriers at 300 K", "program": "The DFT code and BoltzTraP2 26.3.1", "known_error": "In our tests against HSE06 with spin–orbit coupling, r²SCAN's mean masses were 8% off for the electrons of 12 semiconductors and 13% off for the holes of nine, which were mostly too light."}, "notes": ["A carrier's mass is the harmonic mean over directions.", "The distance to the next band is the least at one k-point, among the states within 0.1 eV of the edge.", "Values are capped at 50 mₑ. A heavier mass is only rough, and the interpolation's noise can make it far too light.", "Coordinates of k are in the reciprocal axes of the conventional cell.", "The remaining notes are on the crystal's structure and ground state.", "r²SCAN+rVV10 puts Cu's and Ag's filled d levels too high, so such a compound's gap is typically 1 to 2 eV too narrow, and can close."], "caution": "Some of these results are doubtful; see the notes after them.", "structure": {"cell": {"a": 4.273, "b": 18.55, "c": 13.602}, "sites": [["K", "4a", 0, 0.1076, 0], ["K", "4a", 0, 0.1293, 0.381], ["Ag", "4a", 0, 0.4573, 0.2329], ["Ge", "4a", 0, 0.2125, 0.6724], ["Br", "4a", 0, 0.0545, 0.6224], ["Br", "4a", 0, 0.2816, 0.0339], ["Br", "4a", 0, 0.3018, 0.3148], ["Br", "4a", 0, 0.3541, 0.6868], ["Br", "4a", 0, 0.4967, 0.9114]], "relaxed_in": "r²SCAN+rVV10", "starting_structure": "a calculated one from the Alexandria database"}, "values": {"electron_mass_mₑ": 0.67, "electron_masses_by_direction_mₑ": {"along a": 0.27, "along c": 1.4, "along b": "over 50"}, "electron_density_of_states_mass_mₑ": 1.9, "effective_density_of_conduction_states_at_300_K_per_cm3": 6.6e+19, "conduction_bottom_at": "Γ", "distance_to_the_next_conduction_band_eV": 0.07, "hole_mass_mₑ": 2.0, "hole_masses_by_direction_mₑ": {"along a": 1.3, "along c": 1.4, "along b": "over 50"}, "hole_density_of_states_mass_mₑ": 3.1, "effective_density_of_valence_states_at_300_K_per_cm3": 1.4e+20, "valence_top_at": "Γ", "distance_to_the_next_valence_band_eV": 0.08}, "ground_state": {"method": "r²SCAN+rVV10", "program": "dft", "energy_above_hull_meV_per_atom": 25, "magnetic_order": "none"}, "notes_on_the_results": {"notes": ["Electrons, whose edge lies at Γ: 0.27 mₑ along a, 1.40 along c and 3100 along b, with a harmonic mean of 0.67. Their density-of-states mass, with all bands and valleys, is 1.90 mₑ. At the edge's own wavevector, the next band lies 0.30 eV higher. Among the states within 0.1 eV of the edge, that vertical distance falls to about 0.07 eV.", "Holes, whose edge lies at Γ: 1.26 mₑ along a, 1.42 along c and 200 along b, with a harmonic mean of 2.00. Their density-of-states mass, with all bands and valleys, is 3.14 mₑ. At the edge's own wavevector, the next band lies 0.29 eV lower. Among the states within 0.1 eV of the edge, that vertical distance falls to about 0.08 eV.", "With spin–orbit coupling the conduction bottom is at a point near k = (0, 0.33, 0), so the electrons' masses may differ from these.", "With spin–orbit coupling the valence top is at a point near k = (0, 0.33, 0), so the holes' masses may differ from these.", "The remaining notes are on the crystal's structure and ground state.", "The crystal's relaxation moved far from the starting structure."]}, "run_times": {"this_property": ["r²SCAN+rVV10 single point with band energies, 6 runs (18 atoms, 20 k-points): from 9 s (bands at 28 k-points) to 93 s (bands at 241 k-points) on 16 vCPUs, summing to 5.6 min.", "r²SCAN+rVV10 single point with band energies (18 atoms, 20 k-points, bands at 1 k-point): 18 s on 4 vCPUs (Intel Xeon).", "BoltzTraP2, band interpolation and Boltzmann transport (18 atoms, 5 bands, 580 irreducible k-points): 9 s on 4 vCPUs (AMD EPYC).", "Together these used 91 vCPU-minutes."]}}